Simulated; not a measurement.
{"formula": "La2CoNi2", "space_group": "Immm", "property": "magnetocrystalline anisotropy and orbital moments", "method": {"name": "r²SCAN with spin–orbit coupling, in the projected form, by second variation, summed by tetrahedra", "program": "dft", "known_error": "On 20 ferromagnetic metals in our tests, given their measured structures and orders, it had the measured easy direction for 16 and the anisotropy constant within a factor of two for 10, but another order can reverse its sign. r²SCAN has no unique form for spins that can tilt. On 60 random magnets with small cells, in the DFT code but with smearing, older PAW data and coarser k-meshes, the spin–orbit part in its multicollinear form, which we trust less, differed from the projected form's by a median of 21%, and had the other sign for 6. In the projected form, second variation came within 10% of self-consistent runs for 56 of the 58 of those that had both."}, "notes": ["The anisotropy is for 0 K, and includes the dipolar energy. We haven't tested the orbital moments against measurements.", "The remaining notes are on the crystal's structure and ground state.", "r²SCAN puts the magnetic metals Cr, Fe and Co too low in energy beside many of their compounds, so one that has been made can seem unstable, most of all where that element is among its competing phases.", "r²SCAN can give a metal moments that are too large, or that the real one lacks, and can choose the wrong order."], "structure": {"cell": {"a": 4.232, "b": 5.126, "c": 9.097}, "sites": [["La", "4i", 0, 0, 0.3151], ["Co", "2b", 0, 0.5, 0.5], ["Ni", "4g", 0, 0.2366, 0]], "relaxed_in": "r²SCAN", "starting_structure": "a calculated one from the Alexandria database"}, "values": {"anisotropy_constant_MJ_per_m3": 0.13, "anisotropy_energy_meV_per_magnetic_atom": 0.077, "easy_axis": "a", "hard_axis": "b", "direction_is_clear_of_the_k_point_error": true, "orbital_moments_μB": {"spins along a": {"La": -0.004, "Co": 0.082, "Ni": 0.03}, "spins along c": {"La": -0.003, "Co": 0.08, "Ni": 0.036}}}, "ground_state": {"method": "r²SCAN", "program": "dft", "energy_above_hull_meV_per_atom": 60, "magnetic_order": "antiferromagnetic"}, "notes_on_the_results": {"notes": ["In the calculated order, spins are parallel out to 5.13 Å, and opposed in all of the Co–Co pairs at 5.63 Å and in none at 6.65 Å. The real crystal's pattern can be another.", "Spin–orbit coupling is added to the collinear state by second variation. In r²SCAN the spin moments within atomic spheres are La ±0.09, Co ±1.83, Ni ±0.42 μB. The magnetic atoms are taken to be those of Co.", "The easiest direction is a. Spins along c cost 0.077 meV per magnetic atom more, and along b, the hardest, 0.214. The barrier between the first two is K = 0.126 MJ/m³, to within about 0.026 from the k-points and how they are summed.", "In meV per magnetic atom, the energy along c less that along a is made of +0.053 from spin–orbit coupling in second variation with smearing, −0.009 from removing the smearing and +0.034 from the dipolar fields between the atoms (without a sample's shape). Half the change in each element's spin–orbit energy is La +0.007, Co +0.065, Ni −0.010. That splits what two elements cause together equally between them, and would add up to the first part if second order were exact.", "Orbital moments are means over a site's atoms, projected on orthogonalised (Löwdin) atomic orbitals, in second variation, and positive where parallel to the atom's spin.", "The dipolar part is summed over the spin density of the run without spin–orbit coupling. It leaves out each atom's field on itself, taking an atom to be all the points that lie nearest to it. With touching spheres as the atoms, it would be +0.036 meV per magnetic atom, in place of +0.034.", "In its projected form, r²SCAN sees the spin density only along the direction that is being tested, so a tilt of the spins away from that direction has no exchange field.", "The finest k-mesh has 1,728 points. The directions' energies are summed on it by tetrahedra, which have no smearing but converge more slowly with the k-mesh. The density, the spin and orbital moments and the elements' shares have a Gaussian smearing of 0.1 eV. The PAW data and the cutoff, of 561 eV, are the defaults of the DFT code."]}, "run_times": {"this_property": ["r²SCAN single point (10 atoms, 216 k-points, spin-polarised): 46 s on 4 vCPUs (Intel Xeon).", "NumPy and SciPy, dipolar sum over the spin density: 6 s on 4 vCPUs (Intel Xeon).", "r²SCAN single point with force-theorem magnetic anisotropy, continued from the converged state (10 atoms, 216 k-points, 1,728-point k-mesh for the non-self-consistent bands, spin-polarised): 11 min on 4 vCPUs (Intel Xeon).", "Together these used 47 vCPU-minutes."]}}